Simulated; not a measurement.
{"formula": "HgPt2Se3", "space_group": "P-3m1", "property": "electric field gradients and quadrupole couplings", "method": {"name": "r²SCAN", "program": "dft", "known_error": "These runs use's own PAW data, which differ from the ground state's."}, "notes": ["The gradients are for atoms at rest. Vzz is the tensor's principal value of largest size. A coupling is the size of eQVzz/h, for the isotope's tabulated quadrupole moment Q (Stone, IAEA, INDC(NDS)-0833, 2021). A site's number counts its element's sites in the structure's order.", "Spin–orbit coupling is left out, which can move the gradients at and beside Hg and Pt. In our tests it moved some heavy elements' by next to nothing, and Bi's in Bi₂Se₃ by over half.", "We haven't compared a gradient at Hg with measurement, so the known error doesn't cover it."], "caution": "Some of these results are doubtful; see the notes after them.", "values": {"sites": {"Hg": {"Vzz_1e21_V_per_m2": -10.5, "asymmetry": 0.0, "Vzz_axis": "along c", "isotope": "201Hg", "quadrupole_coupling_size_MHz": 98.7, "highest_NQR_line_MHz": 49.3}, "Pt1": {"Vzz_1e21_V_per_m2": null}, "Pt2": {"Vzz_1e21_V_per_m2": null}, "Se": {"Vzz_1e21_V_per_m2": -9.38, "asymmetry": 0.52}}}, "structure": {"cell": {"a": 7.433, "c": 5.399}, "sites": [["Hg", "2d", "1/3", "2/3", 0.3475], ["Pt", "1a", 0, 0, 0], ["Pt", "3e", 0.5, 0, 0], ["Se", "6i", 0.1723, 0.8277, 0.7639]], "relaxed_in": "r²SCAN", "starting_structure": "a calculated one from the Materials Project"}, "ground_state": {"method": "r²SCAN", "program": "dft", "energy_above_hull_meV_per_atom": 0, "magnetic_order": "none"}, "notes_on_the_results": {"notes": ["In 10²¹ V/m², Vzz comes out as +4.25 (asymmetry 0.00) at Pt1 and +17.1 (asymmetry 0.31) at Pt2. That isn't given as a value, since it's what is left of large parts that cancel, on which our codes have disagreed.", "At Se, a coarser mesh of k-points may change the gradient by up to a quarter, or by 0.04 × 10²¹ V/m² where it is small."]}, "run_times": {"this_property": ["r²SCAN single point with electric field gradients (12 atoms, 900 k-points): 4.6 min on 4 vCPUs (Intel Xeon).", "r²SCAN single point with electric field gradients on a coarser k-mesh as a check (12 atoms, 432 k-points): 53 s on 4 vCPUs (Intel Xeon).", "Together these used 22 vCPU-minutes."]}}